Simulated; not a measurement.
{"formula": "CsOs2O6", "space_group": "Fd-3m", "property": "the elastic constants, and the bulk, shear and Young's moduli, in HSE06", "method": {"name": "small strains in HSE06, starting from the crystal as relaxed in HSE06", "program": "dft", "run_in": "HSE06", "in_general": "The crystal is relaxed in HSE06, with D3 dispersion if its ground state is in HSE06+D3 or has layers, chains or molecules, and strained slightly along each independent direction, in its magnetic order. Each cell's atoms are relaxed on a coarse k-mesh, and r²SCAN's change of stress on a fine one corrects for that, except in magnetic, correlated or nearly gapless insulators. The moduli are Hill's means at 0 K. The DFT code relaxes the crystal and each strained cell's atoms, and gives the stresses. Our own scripts combine them and fit the constants.", "caveats": ["Those differ slightly, which adds to the error of any difference between the runs, and can by itself fail a check."]}, "caution": "Some of these results are doubtful; see the notes after them.", "structure": {"origin_choice": 2, "cell": {"a": 10.144}, "sites": [["Cs", "8a", 0.125, 0.125, 0.125], ["Os", "16d", 0.5, 0.5, 0.5], ["O", "48f", 0.436, 0.125, 0.125]], "relaxed_in": "HSE06", "starting_structure": "a calculated one from the Materials Project"}, "values": {"bulk_modulus_in_HSE06_in_GPa": null, "shear_modulus_in_HSE06_in_GPa": null, "Young's_modulus_in_HSE06_in_GPa": null}, "notes_on_the_results": {"notes": ["There are no reliable elastic constants in HSE06. A strained cell lies 9.7 meV per atom lower than it would if its stress were linear in the strain, so the stresses give no reliable elastic constants. That can happen where a strain lets an open shell's orbitals or spins settle into another state, or where the crystal is near an instability.", "A linear fit to the stresses all the same gives, in GPa, C₁₁ = 236, C₁₂ = 96.8, C₄₄ = 82.4 (atoms relaxed under strains of about 2%, averaged over magnetic domains). Hill's mean of those gives a bulk modulus of 143 GPa and a shear modulus of 76.9 GPa. These numbers may be far off, and don't count as results."], "on_the_method": {"caveats": ["Its ground state is ferrimagnetic by opposed spins, unequal in size or number, on sites that are all alike in the starting structure."]}}, "run_times": {"this_calculation": ["r²SCAN relaxation in a fixed cell for the elastic constants, 10 runs (36 atoms, 384 k-points, spin-polarised): from 18 min (7 steps) to 71 min (10 steps) on 16 vCPUs, summing to 6.1 h.", "HSE06 relaxation in a fixed cell for the elastic constants, 2 runs (36 atoms, 8 k-points, spin-polarised): 17 min (7 steps) and 41 min (10 steps) on 16 vCPUs (AMD EPYC).", "HSE06 relaxation in a fixed cell for the elastic constants, 3 runs (36 atoms, 8 k-points, spin-polarised): from 3.1 min (10 steps) to 5.1 min (9 steps) on 16 vCPUs (AMD EPYC), summing to 12 min.", "r²SCAN single point for the elastic constants, 14 runs (36 atoms, spin-polarised): from 17 s (8 k-points) to 40 s (18 k-points) on 4 vCPUs (AMD EPYC), summing to 5.9 min.", "r²SCAN single point for the elastic constants, 4 runs (36 atoms, 18 k-points, spin-polarised): 13 to 21 s each on 16 vCPUs (AMD EPYC), summing to 67 s.", "r²SCAN single point for the elastic constants, 10 runs (36 atoms, 384 k-points, spin-polarised): 2.7 to 15 min each on 16 vCPUs, summing to 75 min.", "HSE06 single point for the elastic constants, 4 runs (36 atoms, 18 k-points, spin-polarised): 61 s to 6.7 min each on 32 vCPUs, summing to 12 min.", "Together these used 143 vCPU-hours."]}}